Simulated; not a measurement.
{"material": "amorphous Hf₅₁Al₄₉ oxynitride with 34% N", "nominal_atomic_percent": {"Al": 19.6, "Hf": 20.4, "N": 20.4, "O": 39.6}, "how_its_cells_were_made": "The learned potential PET-MAD-S 1.6 cooled 6 melts of about 100 atoms (starting temperature 4100 to 4500 K) at 91 to 300 K/ps, with its pressure corrected to DFT's, to 45% of their starting temperature, and then to 300 K in a few ps. VASP, in r²SCAN+rVV10 without spin, then relaxed each glass's atoms and volume at 0 K. Springs kept the hot anions from pairing. So fast a quench leaves more disorder than a real glass has, and the composition may really crystallise or unmix.", "cell": "Number 6 of 6. One cell's values scatter about the glass's.", "atoms_in_the_cell": {"Al": 20, "Hf": 20, "N": 20, "O": 40}, "structure": {"method": "A learned potential's quench, last relaxed in r²SCAN+rVV10 by our DFT code.", "cubic_cell_side_angstrom": 10.585, "positions_angstrom": {"Al": [[7.96, 5.82, 7.72], [1.18, 10.34, 10.32], [3.47, 5.99, 7.09], [8.4, 4.82, 0.55], [8.28, 9.92, 4.27], [10.49, 10.19, 1.94], [1.19, 7.44, 5.21], [9.64, 8.13, 6.88], [6.8, 8.12, 5.9], [5.79, 5.03, 5.96], [4.91, 10.0, 6.55], [4.23, 8.25, 3.88], [0.73, 5.29, 1.23], [0.2, 1.33, 4.22], [8.75, 3.65, 3.08], [3.32, 3.54, 7.91], [7.61, 6.98, 10.26], [5.55, 5.85, 1.82], [1.23, 7.65, 2.61], [0.19, 2.69, 0.71]], "Hf": [[6.23, 8.91, 1.76], [2.36, 8.76, 7.63], [3.65, 3.7, 0.86], [10.03, 4.68, 5.44], [2.98, 1.37, 5.51], [5.73, 4.63, 9.07], [5.55, 8.37, 9.05], [3.02, 7.13, 10.29], [3.07, 5.22, 3.96], [10.45, 7.57, 10.15], [5.25, 2.79, 3.52], [8.81, 6.9, 2.97], [3.2, 0.49, 2.21], [4.18, 1.1, 9.11], [6.66, 1.73, 0.87], [6.87, 1.94, 6.39], [8.51, 10.24, 9.51], [0.61, 1.78, 7.67], [8.57, 2.86, 8.83], [0.26, 4.99, 8.46]], "N": [[9.04, 5.82, 9.62], [9.73, 4.02, 1.49], [3.78, 7.22, 8.47], [2.6, 1.91, 7.65], [7.26, 8.79, 10.41], [4.67, 4.62, 7.34], [4.59, 2.01, 1.55], [6.55, 6.54, 8.85], [4.17, 3.18, 9.54], [1.64, 8.63, 9.64], [4.57, 4.52, 2.64], [10.0, 3.43, 7.2], [7.29, 3.98, 7.71], [7.34, 6.14, 1.34], [9.73, 6.22, 6.96], [10.33, 6.97, 1.5], [1.27, 5.91, 10.08], [7.66, 8.54, 3.23], [5.07, 1.24, 6.79], [8.66, 5.2, 4.07]], "O": [[4.34, 5.99, 5.28], [0.56, 1.03, 1.1], [0.61, 8.75, 6.42], [4.33, 1.07, 4.0], [6.02, 0.71, 9.78], [8.17, 1.15, 7.91], [4.6, 5.52, 0.25], [0.17, 0.33, 8.93], [6.26, 3.52, 5.15], [0.05, 3.09, 9.55], [2.12, 6.07, 2.14], [9.78, 0.05, 3.49], [9.93, 2.85, 4.16], [0.8, 1.12, 5.83], [4.62, 8.28, 0.3], [9.3, 8.57, 8.56], [3.3, 3.37, 4.75], [5.18, 7.22, 2.8], [7.19, 2.9, 2.58], [1.18, 5.48, 4.82], [5.29, 8.77, 5.2], [2.1, 4.79, 7.62], [6.92, 6.39, 6.21], [9.93, 9.54, 0.38], [8.45, 8.79, 5.75], [6.83, 0.18, 1.96], [1.48, 9.35, 1.99], [2.55, 7.7, 3.98], [2.83, 0.48, 10.57], [7.51, 0.74, 5.0], [1.69, 3.6, 1.18], [3.13, 9.96, 6.02], [4.32, 9.53, 2.62], [1.84, 1.16, 3.57], [7.22, 3.66, 10.39], [6.36, 9.13, 7.34], [8.56, 1.45, 10.53], [2.31, 7.12, 6.5], [10.56, 7.7, 3.94], [4.09, 9.78, 8.29]]}}, "density": {"method": "The volume that VASP's r²SCAN+rVV10 gave after the learned potential's quench.", "known_error": "It was 4% from the measured density (root mean square) in 45 oxide glasses and dense films.", "g_per_cm3": 7.04}, "thermal_conductivity": {"method": "Calculated by the harmonic theory of Allen and Feldman, in r²SCAN+rVV10 without spin, by our plane-wave PAW DFT code. That relaxed the cell's atoms again at its volume, to 0.003 eV/Å, and found its force constants by perturbation theory, at 500 eV and Γ. They were interpolated to 4×4×4 wavevectors, with the long-ranged forces of the Born charges. A mode's diffusivity sums its couplings to the others by the heat flux, and we gave that sum's delta function a Gaussian's standard deviation of 1.3 meV, which is four spacings of the lower half of the modes. The modes have Bose–Einstein statistics, and the structure is frozen at every temperature. Anharmonicity, the long free paths of sound waves, any electrons' heat and a film's interfaces are left out.", "known_error": "It usually reads low, and it failed its check on films. For about 55 bulk oxide glasses at room temperature, it gave a median 0.8 of the measured value, and 0.65 to 1.1 for eight in ten. About a quarter of those were measured as diffusivities, which we multiplied by our own heat capacities. For 19 oxide and nitride films the median was 0.8 too, but that range was 0.5 to 1.6, and it predicted the changes between one laboratory's films no better than assuming none. In–Zn and In–Ga–Zn oxides read 0.45 to 0.75, and no oxide of Hf or Zr could be checked. Other temperatures are nearly unchecked, and the cold values can be much lower still, as Si₃N₄'s was at 100 K.", "at_300_k_w_per_m_k": 0.835, "along_x_y_and_z_at_300_k_w_per_m_k": [0.784, 0.862, 0.86], "by_temperature_w_per_m_k": {"100 K": 0.35, "150 K": 0.513, "200 K": 0.649, "250 K": 0.755, "300 K": 0.835, "400 K": 0.94, "500 K": 1.0, "600 K": 1.04}}, "dielectric_response": {"method": "Perturbation theory in r²SCAN+rVV10 by our DFT code, on a shifted 2×2×2 mesh, with the ions' part from the harmonic modes at Γ. One soft mode can dominate that part in a cell.", "known_error": "These weren't themselves checked against measurements. In 356 oxide cells both constants were a median 2% above those of a method in VASP, whose static constant erred by about 25% against measured oxides. That one was 1.6 to 1.8 times too high for five of nine films with much La or Zr, and only 0.4 to 0.6 of the four highest measured constants, those of Nb₂O₅, SrTa₂O₆, LaLuO₃ and a bismuth borate.", "electronic_dielectric_constant": 4.47, "static_dielectric_constant": 15.6, "mean_born_charges_e": {"Al": 2.89, "Hf": 4.57, "N": -2.83, "O": -2.31}}, "notes_on_the_results": {"remarks": ["1 of the 6 melts showed Bragg peaks at first, and ended amorphous only when cooled again, faster."]}, "run_times": ["r²SCAN+rVV10 relaxation, perturbation theory with a field and Allen–Feldman sums in our DFT code (100 atoms): 638 s on 16 vCPUs (AMD EPYC)."]}